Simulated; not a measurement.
{"material": "amorphous SiO₂/largely crystalline HfO₂ with an oxide layer of 75% Be and 25% Ge", "family": "dipole layers between amorphous silica and largely crystalline hafnia", "design": {"dopant": "Be", "codopant": "Ge", "share": 25}, "added_cations_1e14_per_cm2": {"Be": 5.44, "Ge": 1.81}, "method": "Learned potentials made this structure. NEP89 quenched the two films, and PET-MAD relaxed them, and then, with every mass set to 25 u, melted the middle of the stack at 5000 K, held it at 3200 K for 4.5 ps, cooled it to 1400 K in 9 ps and then to 100 K, and relaxed it. r²SCAN at 500 eV (PAW, Γ point, dipole correction) then relaxed it for up to 12 steps, towards 0.12 eV/Å. Atoms tagged 0 stayed where the potentials put them, and those tagged 2 moved as one body. The undoped stacks' and crystalline oxides' values were calculated beforehand in the DFT code, with the same PAW files. A threshold shift is the vacuum step of a blank, which is the same stack with a layer of HfO₂, less this stack's.", "check_against_measurements": "This method missed its check: for six elements, differences between mean shifts were 0.32 V off, where 0.25 was allowed and predicting no change gives 0.44. That supports a large change's direction, and not its size. The other quantities are unchecked. No measured shift was compared for Be. No measured shift was compared for Ge.", "limits": "There is no silicon channel, gate metal or fixed charge, and the layer was put at the interface by hand. The potentials have no explicit long-range electrostatics. PET-MAD's energies favour large dipoles more than r²SCAN's do, so it probably exaggerates differences between layers. The slab's free faces can set its gap. The melt's height is fixed by an assumed volume for each oxide, which the added thickness mostly repeats.", "note": "This is one small glass. Its step scatters from glass to glass by 0.6 to 1.2 V, depending on the layer, so only the mean of many is a prediction. A state's shares are as the DFT code divides it among the atoms, and another division would give other shares.", "zero_of_the_shifts": "The blank only adds HfO₂ to HfO₂, which should shift nothing, yet its vacuum step lies 0.26 ± 0.05 V from that of the stack with no layer, for an unknown cause. So the zero of these shifts is unsure by about that much, and those from the blank were mostly more negative than the measured ones.", "threshold_shift_of_all_cells_V": {"mean": 0.095, "standard_error": 0.079, "cells": 124, "mean_from_the_stack_with_no_layer": 0.355}, "r2SCAN": {"vacuum_step_hafnia_less_silica_eV": -1.027, "slab_gap_eV": 3.949, "highest_filled_state_shares": {"O": 0.96, "Si": 0.0, "Hf": 0.04, "Be": 0.0, "Ge": 0.0}, "lowest_empty_state_shares": {"O": 0.45, "Si": 0.01, "Hf": 0.5, "Be": 0.01, "Ge": 0.03}, "threshold_shift_V": -0.325, "largest_force_left_eV_per_angstrom": 0.1, "dopants": {"Be": {"effective_coordination_number": 3.31, "oxygen_bond_angstrom": 1.591, "share_of_its_oxygens_on_Si": 0.58, "share_of_its_oxygens_on_Hf": 0.53}, "Ge": {"effective_coordination_number": 4.2, "oxygen_bond_angstrom": 1.777, "share_of_its_oxygens_on_Si": 0.33, "share_of_its_oxygens_on_Hf": 0.44}}, "Si_O_Si_bridges": 41, "oxygens_on_one_Si": 14, "O_O_bonds": 0}, "structure_from_the_learned_potentials": {"cell_angstrom": [10.5, 10.5, 28.0], "elements": "O O O O Si O O Si O Si O Si O O O O O Si Si O O Si Si Si O Si O O O Si O O O Si Si O O O Si O Si O O Si O Si O O Si O O O O O Si O O O O O O Si O Si Si O O O Si O O Si O O Hf O O O O O Hf O Hf Hf O O O Hf Hf O Hf Hf O O Hf Hf O O O O O O O O O Hf O O Hf Hf O O O O O O O Hf O O O Hf Hf Hf O Hf Hf O O O Hf O O O Hf O O O Hf O Hf O Hf O O O Be Be Be O O O O Be O Ge O Be O Ge Be O", "tags": "111010101100111010101010011111110101000001110000000000011001110011110001112212122212112122222111111122121221212212112121112111222212211221112122111111111111111111", "positions_angstrom": [[2.874, 5.956, 11.525], [7.587, 7.812, 9.996], [9.745, 1.896, 12.151], [5.884, 2.443, 5.603], [3.193, 1.361, 11.515], [0.564, 1.267, 5.518], [6.413, 3.195, 13.126], [8.22, 1.629, 8.403], [8.944, 5.89, 9.134], [4.033, 5.419, 10.544], [4.979, 0.571, 7.368], [3.121, 4.092, 7.786], [7.407, 7.286, 12.768], [0.733, 9.046, 10.107], [1.819, 8.138, 12.432], [8.508, 2.124, 5.363], [8.885, 9.213, 11.503], [9.2, 8.319, 5.98], [1.483, 7.974, 9.121], [8.0, 7.351, 5.374], [5.738, 0.756, 10.024], [5.835, 0.018, 8.621], [8.278, 7.757, 11.455], [1.862, 1.843, 8.88], [3.276, 1.653, 5.734], [4.478, 7.782, 9.125], [8.519, 2.174, 9.902], [3.343, 4.84, 9.21], [2.654, 6.338, 14.101], [3.018, 7.061, 12.728], [10.236, 4.188, 10.698], [0.878, 6.505, 9.584], [7.012, 6.582, 7.651], [10.094, 5.75, 10.239], [3.934, 6.487, 6.273], [3.002, 8.164, 9.66], [9.583, 1.3, 7.6], [5.411, 6.386, 5.578], [4.66, 1.943, 6.553], [0.157, 7.94, 5.331], [6.974, 6.236, 6.05], [2.729, 10.316, 11.352], [3.047, 1.957, 9.982], [9.903, 2.585, 10.638], [1.915, 0.639, 7.789], [9.534, 1.0, 5.996], [1.792, 3.168, 7.918], [2.84, 7.321, 5.414], [8.152, 7.243, 8.611], [7.395, 0.229, 8.215], [2.162, 9.77, 5.528], [4.149, 7.168, 7.714], [7.429, 4.682, 5.732], [3.195, 5.057, 6.498], [1.643, 8.293, 5.911], [8.632, 4.3, 13.973], [5.047, 6.624, 10.099], [9.048, 9.944, 5.729], [7.467, 2.858, 7.645], [9.484, 6.586, 11.588], [4.943, 4.427, 11.443], [7.414, 3.28, 14.371], [4.41, 3.12, 7.642], [1.981, 0.748, 6.143], [5.127, 4.184, 13.035], [0.554, 1.795, 9.846], [5.498, 8.964, 8.846], [4.618, 1.484, 12.187], [7.337, 3.072, 6.037], [9.196, 7.953, 7.583], [1.437, 8.235, 7.508], [1.418, 9.426, 11.556], [2.022, 1.228, 18.203], [0.805, 8.474, 18.866], [2.2, 0.558, 22.241], [0.447, 6.957, 22.665], [8.797, 10.157, 14.132], [2.203, 9.805, 20.657], [5.884, 0.728, 17.328], [5.701, 9.812, 20.653], [9.199, 0.559, 22.239], [5.7, 7.285, 20.854], [8.83, 6.212, 14.13], [5.7, 0.562, 22.238], [9.604, 6.386, 17.857], [0.395, 10.335, 12.474], [5.7, 2.035, 20.848], [7.612, 2.23, 17.04], [7.451, 8.399, 21.137], [7.451, 4.516, 22.61], [5.7, 5.811, 22.242], [0.452, 3.144, 21.139], [3.951, 4.516, 22.614], [0.36, 3.572, 18.993], [7.753, 7.41, 17.378], [9.982, 0.11, 15.732], [5.084, 5.618, 16.613], [2.127, 6.888, 16.587], [5.872, 8.159, 17.111], [4.524, 7.644, 12.757], [0.45, 4.514, 22.61], [9.201, 7.28, 20.844], [8.952, 0.834, 17.189], [7.453, 6.959, 22.664], [7.435, 8.68, 18.982], [7.451, 3.149, 21.136], [2.2, 7.277, 20.851], [9.027, 3.568, 16.88], [3.949, 8.397, 21.141], [9.074, 4.564, 18.533], [7.45, 9.766, 22.612], [0.449, 9.764, 22.608], [7.256, 5.76, 18.463], [2.2, 2.027, 20.849], [1.052, 9.635, 16.575], [3.93, 8.751, 19.01], [3.948, 6.957, 22.669], [5.456, 4.773, 18.566], [9.201, 2.03, 20.85], [7.512, 6.374, 15.556], [4.053, 3.31, 18.901], [2.143, 3.152, 18.219], [3.95, 3.148, 21.139], [4.037, 7.199, 17.24], [7.308, 3.218, 18.859], [2.215, 9.836, 18.357], [2.2, 5.808, 22.243], [5.7, 4.563, 20.655], [3.949, 1.707, 22.665], [3.951, 9.766, 22.614], [2.514, 2.563, 14.674], [7.449, 1.709, 22.663], [9.198, 9.808, 20.654], [3.784, 9.506, 16.786], [5.748, 9.612, 18.555], [9.201, 4.557, 20.653], [0.45, 1.706, 22.668], [4.123, 6.166, 18.872], [0.323, 7.732, 17.049], [6.616, 3.803, 15.718], [9.2, 5.81, 22.236], [3.82, 3.752, 13.831], [0.451, 8.394, 21.136], [2.202, 4.556, 20.658], [6.023, 10.104, 14.763], [5.728, 5.542, 13.834], [7.192, 0.394, 14.109], [1.634, 6.437, 15.124], [5.801, 6.96, 13.101], [3.752, 1.33, 15.412], [7.75, 1.782, 14.905], [0.639, 1.443, 14.626], [7.213, 0.628, 12.475], [6.126, 5.341, 15.457], [2.076, 3.589, 16.33], [8.965, 0.169, 12.43], [0.057, 6.627, 15.043], [5.913, 0.98, 11.515], [9.114, 8.634, 16.435], [4.854, 0.107, 15.873], [0.701, 1.328, 13.004], [2.067, 2.009, 12.59]]}, "structure_after_r2SCAN": {"cell_angstrom": [10.5, 10.5, 28.0], "elements": "O O O O Si O O Si O Si O Si O O O O O Si Si O O Si Si Si O Si O O O Si O O O Si Si O O O Si O Si O O Si O Si O O Si O O O O O Si O O O O O O Si O Si Si O O O Si O O Si O O Hf O O O O O Hf O Hf Hf O O O Hf Hf O Hf Hf O O Hf Hf O O O O O O O O O Hf O O Hf Hf O O O O O O O Hf O O O Hf Hf Hf O Hf Hf O O O Hf O O O Hf O O O Hf O Hf O Hf O O O Be Be Be O O O O Be O Ge O Be O Ge Be O", "tags": "111010101100111010101010011111110101000001110000000000011001110011110001112212122212112122222111111122121221212212112121112111222212211221112122111111111111111111", "positions_angstrom": [[2.909, 6.018, 11.51], [7.592, 7.909, 9.947], [9.774, 2.041, 12.12], [5.884, 2.443, 5.603], [3.231, 1.463, 11.499], [0.564, 1.267, 5.518], [6.487, 3.361, 13.033], [8.22, 1.629, 8.403], [8.933, 5.915, 9.169], [4.034, 5.468, 10.498], [4.979, 0.571, 7.368], [3.121, 4.092, 7.786], [7.385, 7.548, 12.699], [0.784, 9.202, 10.072], [1.791, 8.214, 12.364], [8.508, 2.124, 5.363], [8.926, 9.379, 11.398], [9.2, 8.319, 5.98], [1.492, 8.07, 9.126], [8.0, 7.351, 5.374], [5.721, 0.76, 10.013], [5.835, 0.018, 8.621], [8.279, 7.939, 11.394], [1.862, 1.843, 8.88], [3.276, 1.653, 5.734], [4.477, 7.817, 9.104], [8.542, 2.227, 9.879], [3.31, 4.882, 9.188], [2.638, 6.457, 14.055], [3.015, 7.166, 12.679], [10.262, 4.285, 10.696], [0.859, 6.628, 9.624], [7.012, 6.582, 7.651], [10.094, 5.848, 10.265], [3.934, 6.487, 6.273], [3.019, 8.243, 9.642], [9.583, 1.3, 7.6], [5.411, 6.386, 5.578], [4.66, 1.943, 6.553], [0.157, 7.94, 5.331], [6.974, 6.236, 6.05], [2.788, 10.405, 11.413], [3.072, 1.972, 9.94], [9.918, 2.685, 10.602], [1.915, 0.639, 7.789], [9.534, 1.0, 5.996], [1.792, 3.168, 7.918], [2.84, 7.321, 5.414], [8.152, 7.243, 8.611], [7.395, 0.229, 8.215], [2.162, 9.77, 5.528], [4.149, 7.168, 7.714], [7.429, 4.682, 5.732], [3.195, 5.057, 6.498], [1.643, 8.293, 5.911], [8.692, 4.559, 13.84], [5.052, 6.674, 10.081], [9.048, 9.944, 5.729], [7.467, 2.858, 7.645], [9.459, 6.73, 11.585], [4.978, 4.457, 11.32], [7.495, 3.532, 14.262], [4.41, 3.12, 7.642], [1.981, 0.748, 6.143], [5.192, 4.328, 12.917], [0.562, 1.855, 9.846], [5.516, 8.968, 8.807], [4.66, 1.628, 12.149], [7.337, 3.072, 6.037], [9.196, 7.953, 7.583], [1.437, 8.235, 7.508], [1.445, 9.551, 11.542], [2.035, 1.625, 18.004], [0.772, 8.886, 18.704], [2.178, 0.994, 22.047], [0.425, 7.393, 22.471], [8.786, 10.375, 14.046], [2.181, 10.241, 20.463], [5.91, 1.117, 17.168], [5.678, 10.248, 20.459], [9.177, 0.996, 22.045], [5.678, 7.721, 20.66], [8.857, 6.47, 14.014], [5.678, 0.998, 22.043], [9.6, 6.771, 17.721], [0.43, 10.483, 12.446], [5.678, 2.471, 20.653], [7.674, 2.567, 16.943], [7.429, 8.835, 20.943], [7.428, 4.953, 22.416], [5.678, 6.248, 22.048], [0.429, 3.581, 20.945], [3.929, 4.952, 22.42], [0.348, 3.969, 18.815], [7.74, 7.779, 17.212], [9.955, 0.44, 15.626], [5.084, 5.951, 16.406], [2.12, 7.256, 16.463], [5.872, 8.525, 16.913], [4.494, 7.814, 12.701], [0.428, 4.951, 22.416], [9.178, 7.716, 20.65], [9.014, 1.184, 17.135], [7.431, 7.395, 22.47], [7.404, 9.071, 18.789], [7.429, 3.585, 20.942], [2.178, 7.714, 20.657], [9.05, 3.934, 16.716], [3.927, 8.833, 20.947], [9.071, 4.956, 18.357], [7.428, 10.203, 22.418], [0.426, 10.2, 22.414], [7.247, 6.136, 18.287], [2.178, 2.464, 20.655], [1.058, 9.99, 16.405], [3.905, 9.13, 18.824], [3.926, 7.394, 22.475], [5.456, 5.144, 18.364], [9.179, 2.467, 20.655], [7.516, 6.661, 15.414], [4.036, 3.713, 18.718], [2.126, 3.548, 18.053], [3.927, 3.584, 20.945], [4.052, 7.558, 17.028], [7.317, 3.604, 18.696], [2.202, 10.232, 18.177], [2.178, 6.244, 22.048], [5.677, 4.999, 20.461], [3.927, 2.144, 22.471], [3.929, 10.202, 22.42], [2.462, 2.919, 14.558], [7.427, 2.145, 22.468], [9.176, 10.244, 20.46], [3.806, 9.903, 16.622], [5.714, 9.982, 18.36], [9.179, 4.993, 20.459], [0.428, 2.142, 22.474], [4.152, 6.558, 18.665], [0.322, 8.103, 16.912], [6.651, 4.074, 15.577], [9.178, 6.247, 22.042], [3.865, 3.966, 13.701], [0.429, 8.83, 20.942], [2.18, 4.993, 20.464], [5.978, 10.5, 14.598], [5.784, 5.722, 13.654], [7.228, 0.668, 13.988], [1.612, 6.669, 15.067], [5.805, 7.156, 12.985], [3.728, 1.779, 15.391], [7.869, 2.047, 14.811], [0.643, 1.734, 14.527], [7.259, 0.819, 12.359], [6.164, 5.614, 15.3], [2.022, 4.013, 16.171], [8.994, 0.331, 12.346], [0.054, 6.901, 14.936], [5.935, 1.093, 11.473], [9.112, 8.989, 16.284], [4.848, 0.535, 15.728], [0.734, 1.503, 12.94], [2.095, 2.175, 12.502]]}, "run_times": ["melt and quench of 2 cells with the learned potential PET-MAD, 64 runs (162 atoms): 2,275 to 5,627 s each on 4 vCPUs (AMD EPYC, Intel Xeon).", "r²SCAN relaxation, 128 runs (162 atoms): 109 to 960 s each on 16 vCPUs (AMD EPYC, Intel Xeon).", "HSE06 single point, 4 runs (162 atoms): 334 to 816 s each on 16 vCPUs (AMD EPYC, Intel Xeon)."]}